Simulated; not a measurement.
{"formula": "Ti8ON7", "space_group": "Fm-3m", "property": "pair of antisites", "of": {"defect": "N and O on each other's sites", "charge": 0}, "method": {"name": "r²SCAN supercell, relaxed in a fixed cell", "program": "dft", "known_error": "It wasn't checked against measurement; in seven tests a larger cell changed it by up to 0.34 eV, and may change it by more where the two atoms aren't neighbours or leave their sites."}, "notes": ["Two nearby atoms of unlike elements, from among N and O, were exchanged in a supercell of 96 atoms that repeats every 10.4 Å, and all atoms were relaxed in the fixed cell.", "An element's sites are numbered in the order in which the structure lists them."], "values": {"energy_to_exchange_two_nearby_atoms_eV": 0.07}, "structure": {"cell": {"a": 8.483}, "sites": [["Ti", "8c", 0.25, 0.25, 0.25], ["Ti", "24e", 0.2612, 0, 0], ["O", "4a", 0, 0, 0], ["N", "4b", 0.5, 0.5, 0.5], ["N", "24d", 0, 0.25, 0.25]], "relaxed_in": "r²SCAN", "starting_structure": "an ordered model of a disordered alloy, made by putting other elements into a structure from the Materials Project or the Crystallography Open Database and relaxing it with the learned potential PET-OMat"}, "ground_state": {"method": "r²SCAN", "program": "dft", "energy_above_hull_meV_per_atom": 2, "magnetic_order": "none"}, "notes_on_the_results": {"notes": ["The cheapest pair is N2–O (3.00 Å), whose exchange takes 0.07 eV.", "The mean distance to the atoms that were nearest to each site goes from 2.12 to 2.21 Å with O on N2's site (6 Ti) and from 2.22 to 2.13 Å with N on O's site (6 Ti).", "A learned potential (PET-OMat) gave DFT its first guesses, and found no other low minimum by pushing the atoms around this pair, leaving aside any in which it goes back. Also relaxed: N1–O (4.24 Å), 0.75 eV higher. That comparison is only on the relaxation's coarser k-points. The relaxation kept any symmetry that the pair has, which may be all that stops its atoms from going back."]}, "run_times": {"this_property": ["The learned potential PET-OMat, relaxations of a supercell with an antisite pair (96 atoms, 2 defect positions): 29 s on 16 vCPUs (AMD EPYC).", "r²SCAN relaxation in a fixed cell, 3 runs (96 atoms, 3×3×3 k-mesh): from 76 s (4 steps) to 2.4 min (5 steps) on 16 vCPUs (AMD EPYC), summing to 5.2 min.", "r²SCAN single point, 5 runs (96 atoms): from 2.2 min (3×3×3 k-mesh, spin-polarised) to 5.2 min (180 k-points) on 16 vCPUs (AMD EPYC), summing to 17 min.", "r²SCAN single point, 2 runs (16 atoms): 18 s (162 k-points) and 71 s (1,080 k-points) on 4 vCPUs (AMD EPYC).", "Together these used 6.0 vCPU-hours.", "Its runs, timed or not, include those on the perfect crystal."]}}